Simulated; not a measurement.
{"formula": "La2Rh3Ir", "space_group": "R-3m", "property": "surface energy and work function", "of": {"face": "(0 0 0 1)", "terminations": ["Ir, with La at 0.55 Å beneath it as cut", "La, with 3 Rh at 1.66 Å beneath it as cut"]}, "method": {"name": "r²SCAN on a slab", "program": "dft", "known_error": "In our r²SCAN tests, work functions were 0.2 eV too low on average and up to 0.7 (37 faces of 16 crystals), and five elements' mean surface energies within 21% of measurement; compounds' are untested."}, "notes": ["The surface stress is rough: in our test on one face of a metal, it went from 0.8 to 1.9 N/m with the mesh and the thickness.", "The cut breaks 23.6 La–Rh (3.18 Å), 11.8 La–Ir (3.18 Å), 11.8 La–La (3.32 Å) and 11.8 Rh–Ir (2.71 Å) bonds per nm², for the two new faces together.", "The slab's two sides differ, so its energy and stress are their means, and any pair of numbers is in the order of the terminations.", "The slab is bare and stoichiometric. A learned potential (PET-OMat) chose its cut and starting positions, from which r²SCAN relaxed it, with its middle held. A reconstruction may have been missed, and no other thickness was tried.", "The values leave out spin–orbit coupling."], "structure": {"cell": {"a": 5.419, "c": 13.277}, "sites": [["La", "6c", 0, 0, 0.3748], ["Rh", "9d", 0.5, 0, 0.5], ["Ir", "3a", 0, 0, 0]], "relaxed_in": "r²SCAN", "starting_structure": "a calculated one from the Alexandria database", "slab": {"atoms": 24, "thickness_A": 17.7, "surface_cell": {"a": 5.42, "b": 5.42, "gamma": 120.0}}}, "values": {"mean_surface_energy_J_per_m2": 1.74, "work_function_eV": [3.12, 2.0], "mean_tensile_surface_stress_averaged_over_directions_N_per_m": 3.2, "outer_atoms_move_out_from_slab_middle_A": [{"Ir": -0.17}, {"La": -0.27}]}, "ground_state": {"method": "r²SCAN", "program": "dft", "energy_above_hull_meV_per_atom": 0, "magnetic_order": "none"}, "notes_on_the_results": {"notes": ["Another cut of this face gives 1.68 J/m²."]}, "run_times": {"this_property": ["The learned potential PET-OMat, first guess at the structure, which DFT may not use (6 atoms): 9 s on 4 vCPUs (AMD EPYC).", "The learned potential PET-OMat, screening and relaxations of candidate slabs, 3 runs (at most 112 atoms): from 53 s (1 face) to 6.5 min (12 faces) on 16 vCPUs (AMD EPYC), summing to 8.3 min.", "r²SCAN relaxation in a fixed cell, 7 runs (cell with vacuum): from 47 s (24 atoms, 49 k-points, 5 steps) to 6.8 min (48 atoms, 25 k-points, 11 steps) on 16 vCPUs (Intel Xeon), summing to 18 min.", "r²SCAN single point, 11 runs: from 30 s (24 atoms, 100 k-points, cell with vacuum) to 6.3 min (48 atoms, 60 k-points, cell with vacuum) on 16 vCPUs (Intel Xeon), summing to 23 min.", "r²SCAN single point, 3 runs (6 atoms): from 66 s (1,500 k-points) to 2.1 min (1,700 k-points) on 4 vCPUs (Intel Xeon), summing to 4.5 min.", "Together these used 14 vCPU-hours.", "These runs were for 7 cuts of its faces together."]}}